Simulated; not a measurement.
{"formula": "Ca5Ag", "space_group": "C2/m", "property": "Bader charges", "method": {"name": "r²SCAN, with Bader's analysis of the density", "program": "our DFT code", "known_error": "In our tests on over 100 crystals, our DFT code's and VASP's mean charges of an element differed by 0.01 e in the median, and by about 0.3 e at most, in perchlorates, where our DFT code's match a calculation with all the electrons."}, "notes": ["A Bader charge is not an oxidation state: in a salt it's usually smaller, and in an alloy it also counts how the atoms share the space.", "Our own script averages the atoms' charges, and gives any maximum of the density on a bond between two like atoms of a non-metal or metalloid to those atoms.", "Electrons between the atoms, as in an electride, count as an atom's unless the density has a maximum there."], "caution": "Some of these results are doubtful; see the notes after them.", "structure": {"cell": {"a": 13.221, "b": 3.851, "c": 9.461, "beta": 112.35}, "sites": [["Ca", "2a", 0, 0, 0], ["Ca", "4i", 0.3262, 0, 0.2102], ["Ca", "4i", 0.3737, 0, 0.6269], ["Ag", "2c", 0, 0, 0.5]], "relaxed_in": "r²SCAN", "starting_structure": "a calculated one from the Alexandria database"}, "values": {"mean_charges_e": {"Ca": null, "Ag": -2.69}, "mean_basin_volumes_Å3": {"Ca": 27.1, "Ag": 59.9}, "electrons_outside_the_atoms_per_formula_unit": null}, "ground_state": {"method": "r²SCAN", "program": "our DFT code", "energy_above_hull_meV_per_atom": 53, "magnetic_order": "none"}, "notes_on_the_results": {"notes": ["The density has maxima away from the nuclei, whose 1.45 electrons per formula unit belong to no atom.", "Some are so faint that a small change of the density could remove them. Ca has +0.83 e with them and about +0.54 without, so its charge is not settled.", "The basins leave out 12% of the cell, where the density is under 0.001 electrons per bohr³ or belongs to no atom.", "The remaining notes are on the crystal's structure and ground state.", "Another structure of this formula, one built by analogy with a form of Ca₅Ni, in space group Pnma, lies 46 meV per atom below the crystal."]}, "run_times": {"this_property": ["Our DFT code, r²SCAN single point with Bader charges (6 atoms, 432 k-points): 35 s on 4 vCPUs (Intel Xeon)."]}}